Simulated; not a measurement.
{"formula": "Rh3Pt", "space_group": "Pm-3m", "property": "optical response and colour of a metal", "method": {"name": "r²SCAN", "program": "dft", "known_error": "In our tests on 21 metals, its reflectance near 633 nm missed the measured one by 4 percentage points in the median, but by 19 to 28 in copper, TiN and AuAl₂, and in an earlier test by 38 in VN."}, "notes": ["The spectrum is that of independent particles, without local fields or spin–orbit coupling. The free electrons' damping isn't calculated, but taken as 0.1 eV. The transitions between bands are smeared by 0.1 eV, and their lifetimes, which would smooth peaks and dips, are left out.", "A reflectance is a flat surface's at normal incidence, and the colour is that of its mirror reflection in daylight. They and ε are means over polarisations. The film is free-standing and has that mean ε, and the sunlight is AM1.5G. The sphere is far smaller than the wavelength, and a value for a range is a mean over photon energy. The dip is the lowest clear local minimum from 390 to 750 nm, and its place is only rough.", "The lowest plasmon is taken as the first energy at which ε₁ rises through zero with an ε₂ under 2, or under 5 if that zero is sharp. The strongest peak of energy loss can lie far higher. Over 8 eV ε₁ often grazes zero, so the plasmon can be many eV wide, and another zero could have counted. Its energy hasn't been tested against measurement."], "structure": {"cell": {"a": 3.835}, "sites": [["Rh", "3c", 0, 0.5, 0.5], ["Pt", "1a", 0, 0, 0]], "relaxed_in": "r²SCAN", "starting_structure": "a calculated one from the Materials Project"}, "values": {"unscreened_plasma_energy_of_free_electrons_eV": 9.47, "lowest_plasmon_eV": 8.67, "interband_onset_eV": null, "reflectance_percent": {"450 nm": 77, "550 nm": 81, "633 nm": 81, "650 nm": 81}, "permittivity_at_633_nm": {"ε1": -32, "ε2": 30}, "dip_in_reflectance": {"wavelength_nm": 400, "reflectance_percent": 74}, "interband_ε2": {"0.5 eV": 88, "0.75 eV": 64, "1 eV": 56, "1.25 eV": 48, "1.5 eV": 43, "2 eV": 28, "3 eV": 15, "5 eV": 3.7}, "plasmonic_quality_−ε1/ε2_at_633_nm": 1.1, "colour_CIELAB": {"L*": 92, "a*": -1, "b*": 3, "C*": 3}, "sunlight_absorbed_by_an_opaque_piece_percent": 17, "daylight_through_a_10_nm_film_percent": 11, "absorption_of_a_small_sphere_in_water_um2_per_um3": {"400 to 700 nm": 6.9, "700 to 1350 nm": 1.4}, "mean_interband_ε2_from_800_to_2500_nm": 57}, "ground_state": {"method": "r²SCAN", "program": "dft", "energy_above_hull_meV_per_atom": 3, "magnetic_order": "none"}, "notes_on_the_results": {"notes": ["With the transitions between bands, the lowest plasmon lies at 8.67 eV, where the mean ε₁ rises through zero and ε₂, with the free electrons' part, is 1.8.", "The mean ε₂ of the transitions between bands is already over 1 at 0.3 eV, the lowest energy that is looked at, so no onset is given. A clear window, in which it stays under 1 just above the plasmon, is looked for only where the plasmon lies under 5 eV.", "The absorption of a small sphere of it in water has no strong, clear peak between 0.5 and 5 eV, but rises to 106 μm² per μm³ by 5 eV. The sphere's plasmon needs ε₁ near −3.5 and a small ε₂."]}, "run_times": {"this_property": ["r²SCAN single point with independent-particle optics (4 atoms, 11×11×11 k-mesh, 75 bands, k·p interpolation between the k-points): 36 s on 4 vCPUs (AMD EPYC)."]}}